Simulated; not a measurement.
{"molecule": "isoprene", "what": "The cross section and rate for the ionisation of 2-methyl-1,3-butadiene by electrons, with its polarisability, in the gas", "formula": "C5H8", "smiles": "C=CC(C)=C", "about": "Each species is calculated as one molecule in vacuum, in its lowest form found. Molecules are chosen to fill series, and some have never been made.", "series": ["The ions of unsaturated hydrocarbons, in the gas"], "method": {"structure": "The lowest form found of the neutral, a singlet, from starts that the learned potential OrbMol-v2 proposed. It was relaxed in ωB97X-D3(BJ), in PySCF.", "cross_section": "The binary-encounter-Bethe (BEB) model of Kim and Rudd (Phys. Rev. A 50, 3954), a formula with no fitted constant, on the binding and kinetic energies of Hartree–Fock orbitals from PySCF 2.15.1. Those are in def2-TZVP. The level with the largest share (99%) of the orbital that ωB97X-D3(BJ)'s ion lacks is moved to ωB97M-V's vertical ionisation energy, as is any that lies above that, and the others keep Hartree–Fock's energies, which are often too deep. The rates depend strongly on those levels, so they're rougher than the peak. It's the total over all the ions that a collision gives, but leaves out excitation followed by autoionisation. Orbitals of like energies are listed together.", "on_G₀W₀'s_levels": "The same sum, on ωB97X-D3(BJ)'s orbitals in that basis, with their binding energies from PySCF's G₀W₀ (density-fitted, by analytic continuation), and with no level moved. Each estimates a band of the photoelectron spectrum, without spin–orbit coupling, though beyond about 20 eV a real band often breaks up into satellites. Levels that DFT puts deeper than 40 eV only keep DFT's energies, and are marked so. A level's make-up is Löwdin's, in the free atoms' orbitals.", "dipole_and_polarisability": "ωB97M-V without its VV10 term, in PySCF, with all electrons in x2c-TZVPPall and diffuse functions. The polarisability is the electronic part alone, from the dipole in small static fields."}, "checks_against_measurements": ["On 13 measured peak cross sections of main-group molecules (etchants, CO2 and halides of Si, Ga, Ge and Sn), BEB on Hartree–Fock's levels is off by a mean of 1.54 Å² (20.6%), and it misses the limits that were set beforehand (20% in values, 50% in their differences, and 85% of those with the right sign). Its mean signed error is -9.8%, and its largest is 3.71 Å². Its differences between related molecules are 38% off, and 10 of the 11 that are clearly not zero have the right sign. On those 13, BEB on G₀W₀'s levels is off by 22.7%, and misses the limits too. On 7 more (alcohols, oxides of nitrogen and C2H2), which are too few to judge, the two are off by 12.5% and 20.6%, or 16.1% and 19.5% with a rough value for SiMe4.", "The rates, and the cross sections away from the peak, aren't checked.", "On 240 measured photoelectron bands up to 20 eV, of 50 small closed-shell molecules with no metal (matched in order), G₀W₀ is off by a mean of 0.24 eV (1.6%) and at most 1.0 eV, which passes the limit of 3% that was set beforehand. On 58 measured first bands of closed shells, many with heavy atoms, G₀W₀ is off by a mean of 0.15 eV (1.3%) and at most 0.5 eV, which passes the limit of 3% that was set beforehand. Radicals' aren't checked.", "On 16 measured polarisabilities (of hydrides, halides, three metallocenes and OsO4), ωB97M-V is off by a mean of 0.31 Å³ (3.6%), which passes the limit of 6% that was set beforehand, as do its trends. Its mean signed error is -2.2%, and its largest is 0.93 Å³. Its differences between related molecules are 11% off, and 23 of the 23 that are clearly not zero have the right sign."], "vertical_ionisation_energy_eV": {"ωB97M-V": 8.76, "PBE0-D3(BJ)": 8.66, "r²SCAN-D4": 8.59, "B2GP-PLYP-D3(BJ)": 8.82, "CCSD(T)": 9.06}, "Hartree–Fock_orbitals_[binding_eV,kinetic_eV,electrons]": [[8.8, 27.9, 2, "moved to the ionisation energy"], [11.5, 26.5, 2], [13.1, 34.0, 2], [14.2, 32.5, 2], [14.7, 31.9, 2], [15.2, 32.6, 2], [15.6, 24.7, 2], [17.1, 30.3, 2], [17.6, 28.0, 2], [19.4, 33.3, 2], [22.2, 36.7, 2], [25.5, 36.4, 2], [27.4, 41.2, 2], [30.1, 39.2, 2], [305.6, 435.9, 10]], "BEB_cross_section_Å²": {"10 eV": 0.247, "12 eV": 0.695, "15 eV": 1.7, "20 eV": 4.19, "30 eV": 8.07, "50 eV": 11.4, "70 eV": 12.0, "100 eV": 11.7, "200 eV": 9.24, "500 eV": 5.39, "1000 eV": 3.26}, "its_peak": {"eV": 74, "Å²": 12.1}, "BEB_rate_coefficient_for_Maxwellian_electrons_m³_per_s": {"kT = 2 eV": {"value": 3.7e-16, "with_the_methods'_highest_and_lowest_ionisation_energies": [3.2e-16, 4.1e-16]}, "kT = 3 eV": {"value": 2.6e-15, "with_the_methods'_highest_and_lowest_ionisation_energies": [2.4e-15, 2.8e-15]}, "kT = 5 eV": {"value": 1.6e-14, "with_the_methods'_highest_and_lowest_ionisation_energies": [1.5e-14, 1.6e-14]}, "kT = 10 eV": {"value": 8.2e-14, "with_the_methods'_highest_and_lowest_ionisation_energies": [8e-14, 8.3e-14]}}, "on_G₀W₀'s_levels": {"G₀W₀_levels_[binding_eV,kinetic_eV,electrons,make-up]": [[9.0, 29.9, 2, "97% C 2p"], [11.2, 28.2, 2, "89% C 2p"], [12.2, 34.5, 2, "67% C 2p, 31% H 1s"], [13.3, 34.4, 2, "68% C 2p, 29% H 1s"], [13.7, 33.1, 2, "61% C 2p, 36% H 1s"], [14.1, 32.1, 2, "68% C 2p, 28% H 1s"], [14.7, 25.1, 2, "67% C 2p, 28% H 1s"], [15.7, 31.1, 2, "69% C 2p, 24% H 1s"], [16.2, 28.4, 2, "68% C 2p, 24% H 1s"], [17.7, 33.7, 2, "48% C 2p, 29% H 1s"], [19.8, 37.5, 2, "36% C 2p, 36% C 2s"], [22.4, 37.2, 2, "46% C 2s, 28% H 1s"], [23.7, 41.8, 2, "58% C 2s, 23% C 2p"], [25.8, 39.8, 2, "72% C 2s"], [279.6, 435.4, 10, "99% C 1s", "DFT's"]], "BEB_cross_section_Å²": {"10 eV": 0.18, "12 eV": 0.625, "15 eV": 1.89, "20 eV": 4.8, "30 eV": 9.14, "50 eV": 12.6, "70 eV": 13.3, "100 eV": 12.8, "200 eV": 10.0, "500 eV": 5.83, "1000 eV": 3.52}, "its_peak": {"eV": 72, "Å²": 13.3}, "BEB_rate_coefficient_for_Maxwellian_electrons_m³_per_s": {"kT = 2 eV": 3.6e-16, "kT = 3 eV": 2.8e-15, "kT = 5 eV": 1.8e-14, "kT = 10 eV": 9.2e-14}, "agreement": "Its first level, at 8.99 eV, is 3% above ωB97M-V's vertical ionisation energy. Its peak is 10% above that on Hartree–Fock's levels, and its rate at kT = 3 eV is 5% above theirs."}, "in_ωB97M-V": {"dipole_moment_D": 0.28, "mean_polarisability_Å³": 10.2}, "atoms_in_ωB97X-D3(BJ)_Å": "C 0.000 0.000 0.000; C -0.826 -1.005 -0.315; C -2.302 -0.971 -0.215; C -2.955 0.294 0.282; C -3.017 -2.052 -0.562; H 1.084 -0.108 -0.104; H -0.366 0.962 0.370; H -0.401 -1.947 -0.680; H -4.049 0.190 0.310; H -2.704 1.147 -0.369; H -2.604 0.545 1.296; H -4.109 -2.062 -0.497; H -2.528 -2.963 -0.922", "run_times": ["ωB97X-D3(BJ) relaxations of a neutral species, with its vibrations, and its single points in four functionals and with spin–orbit coupling, and its ions at that structure, its Hartree–Fock orbitals and its dipole in small fields, in PySCF (13 atoms): 293 s on 4 vCPUs (AMD EPYC).", "ωB97X-D3(BJ) single points of a neutral and its cation, with the neutral's Hartree–Fock orbitals and G0W0 levels, in PySCF (13 atoms): 32 s on 4 vCPUs (AMD EPYC)."]}